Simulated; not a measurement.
{"formula": "Sb2Te3", "space_group": "R-3m", "property": "a dopant's or impurity's charge states, levels and formation energy", "of": {"defect": "S on Te's site", "site": ["Te", "6c", 0, 0, 0.2145]}, "series": ["Guests on Te's site in Sb2Te3 (R-3m)", "S on Te's site in different crystals"], "results": {"r²SCAN+rVV10": {"method": {"name": "r²SCAN+rVV10 supercell at one k-point, searched from several starting structures in PBEsol, corrected for its size, and set against HSE06's band edges, with the energies of the states that are stable or nearly so from a larger supercell of 95 atoms at four k-points", "program": "VASP 6.6.1 for the supercells and the alignment of the band edges, and our DFT code for the host's permittivities, gap in HSE06 and competing phases, with our own scripts for the search, the relaxations and the size correction", "known_error": "As it's run here, against 16 measured levels of s and p elements on a site (12 in Si or Ge), this method was 0.09 eV off on average, or 7% of the gap (34% at worst), where guessing mid-gap is 31% off. That passed our mark. It gave no value for 2 more. For impurities of all sorts it missed our pass mark in Ge, since it lacked over a fifth of the levels and it often mistook the change from one guest to another: 29 levels were 24% of the gap off on average, and mostly too high. The tests of the method as it's run here weren't blind: the calculation, and our rules for which values count, were refined after results on those cases had been seen, though nothing was fitted to them. Formation energies were checked only for 8 interstitial 3d metals in Si, and were 0.43 eV (16%) from measured ones on average, and mostly too low.", "formation_energies": "They are VASP's, all lowered by 0.01 eV, which is our DFT code's difference from it on single points at a charge of 0, each with its own elements. That is because VASP's PAW files here are lighter."}, "values": {"host_band_gap_in_HSE06_eV": 0.43, "stable_charges": [0], "transition_levels": [], "formation_energy_with_fermi_level_at_valence_band_top_eV": {"0": 0.36}, "formation_energy_with_fermi_level_in_mid_gap_eV": 0.36, "growth_for_these_energies": {"favours_the_defect": "most", "chemical_potentials_from_elements_at_0_K_eV": {"S": -0.53, "Te": -0.22}, "in_equilibrium_with": ["solid Sb₂S₃ from the Materials Project"]}}, "bader_charges": {"method": "Bader's partition of r²SCAN+rVV10's density in our DFT code, on VASP's structures and spins, in units of e. They are usually much smaller than formal charges.", "by_the_cell's_charge": {"0": {"guest": -0.8, "atom_that_it_replaces": -0.34, "nearest_neighbours": [{"element": "Sb", "count": 3, "mean_charge": 0.74, "in_the_perfect_crystal": 0.59}]}}}, "second_code": {"method": "Our DFT code repeated the stable states in r²SCAN+rVV10 as single points on VASP's structures and spins, with its own PAW files and its own energies of the elements. It then searched each for a lower electronic state, with the spin free and the atoms held. The structures, the band edges, any change in a larger supercell and any hydrogen-like estimate are taken from the first calculation, so those aren't checked.", "formation_energy_from_the_elements_in_mid_gap": {"VASP_eV": 0.06, "dft_eV": 0.05}, "search_by_charge": {"0": "It found no state more than 0.05 eV lower."}}}, "HSE06": {"method": {"name": "HSE06 supercell at one k-point, with the atoms relaxed from where r²SCAN+rVV10 left them after a search in PBEsol, and corrected for its size, with r²SCAN+rVV10's changes of energy in a larger supercell of 95 atoms at four k-points", "program": "Our DFT code, after the semilocal runs in VASP 6.6.1, with our own scripts for the search, the relaxations and the size correction", "known_error": "As it's run here, against 18 measured levels of s and p elements on a site (13 in Si or Ge), this method was 0.08 eV off on average, or 9% of the gap (36% at worst), and mostly too high, where guessing mid-gap is 32% off. That passed our mark. For impurities of all sorts it missed our pass mark in Ge, since it lacked over a fifth of the levels and it often mistook the change from one guest to another: 30 levels were 24% of the gap off on average, and mostly too high. The tests of the method as it's run here weren't blind: the calculation, and our rules for which values count, were refined after results on those cases had been seen, though nothing was fitted to them."}, "values": {"host_band_gap_eV": 0.47, "stable_charges": [0], "transition_levels": []}}, "DD-RSH-CAM": {"method": {"name": "DD-RSH-CAM supercell at one k-point, with the atoms relaxed from where r²SCAN+rVV10 left them after a search in PBEsol, and corrected for its size, with r²SCAN+rVV10's changes of energy in a larger supercell of 95 atoms at four k-points", "program": "Our DFT code, after the semilocal runs in VASP 6.6.1, with our own scripts for the search, the relaxations and the size correction", "known_error": "As it's run here, against 16 measured levels of s and p elements on a site (13 in Si or Ge), this method was 0.10 eV off on average, or 10% of the gap (42% at worst), and mostly too high, where guessing mid-gap is 31% off. That passed our mark. It gave no value for 2 more. For impurities of all sorts it missed our pass mark in Ge, since it lacked over a fifth of the levels and it often mistook the change from one guest to another: 30 levels were 23% of the gap off on average, and mostly too high. The tests of the method as it's run here weren't blind: the calculation, and our rules for which values count, were refined after results on those cases had been seen, though nothing was fitted to them."}, "values": {"host_band_gap_eV": 0.28, "stable_charges": [0], "transition_levels": []}}}, "agreement": "The functionals r²SCAN+rVV10, HSE06 and DD-RSH-CAM agree that this defect stays neutral, with no donor or acceptor level. These results aren't independent: the hybrids start from r²SCAN+rVV10's structures and spins, or from each other's, and try no other charge, and r²SCAN+rVV10 takes HSE06's band edges.", "formation_energy_from_the_elements_in_mid_gap": {"about": "The guest comes from its element at 0 K, and any atom that it replaces returns to its own, so no compound limits their chemical potentials. The Fermi level is in the middle of HSE06's gap, and each method has its own lowest charge there. The elements have r²SCAN's structures and magnetic orders in each method, but for weak moments and moves worth under 0.05 eV, and any change that r²SCAN found in a larger supercell is added in each. Unless it's noted otherwise, the r²SCAN and rev-vdW-DF2 values are VASP's, shifted by our DFT code's difference from it on single points in r²SCAN. The HSE06 value comes from the same code and supercells as its levels, with no dispersion forces. The rev-vdW-DF2 value comes from single points in VASP on r²SCAN's structures and spins, at each charge within 0.5 eV of the lowest in r²SCAN. HSE06's and rev-vdW-DF2's formation energies haven't been checked against measurements.", "r²SCAN+rVV10": {"program": "VASP, shifted towards our DFT code", "charge": 0, "energy_eV": 0.05}, "HSE06": {"program": "our DFT code", "charge": 0, "energy_eV": 0.11, "by_charge_with_fermi_level_at_valence_band_top_eV": {"0": 0.11}}, "rev-vdW-DF2": {"program": "VASP, shifted towards our DFT code", "charge": 0, "energy_eV": -0.05}, "agreement": {"on_the_sign": "too near zero to tell", "spread_eV": 0.16}}, "explaining_quantities": {"about": "These are for the first supercell, and the charges that came out stable, except those whose energy is only an estimate. Each functional relaxes from the last one's structure, and stops once it's predicted to gain under 8 meV more (16 in r²SCAN, after its first step), so distances may be a few hundredths of an Å off its own minimum, or still the last one's. One k-point can split bonds that should be equal, by as much as 6% for a soft centre in a narrow gap, and so a splitting of that size doesn't show a real distortion. A guest's move off its site may be false too. Orbitals are Kohn–Sham ones at the supercell's one k-point, which misses the band edges, and count from that functional's own valence-band top with no correction for the cell's charge, so they aren't transition levels. The nearest atoms needn't all be bonded.", "host_band_edges_on_r²SCAN+rVV10's_structure_with_the_mean_potentials_aligned": {"r²SCAN+rVV10": {"valence_band_top_eV": 0.0, "conduction_band_bottom_eV": 0.26}, "HSE06": {"valence_band_top_eV": -0.16, "conduction_band_bottom_eV": 0.27}}, "host_static_permittivity_in_r²SCAN_principal_values": [32.1, 232.4, 232.4], "r²SCAN+rVV10": {"moments_and_shares": "within VASP's atomic spheres", "nearest_atoms_of_the_replaced_atom_Å": {"Sb": [2.98, 3.01, 3.02]}, "by_charge": {"0": {"nearest_atoms_Å": {"Sb": [2.67, 2.69, 2.71]}, "guest_off_its_site_Å": 0.47, "largest_move_of_a_host_atom_Å": 0.13, "the_cell's_moment_μB": 0, "highest_filled_orbital": {"eV": -0.31, "percent_on_the_guest": 1}, "lowest_empty_orbital": {"eV": 0.31, "percent_on_the_guest": 2}}}}, "HSE06": {"moments_and_shares": "Hirshfeld's and Voronoi's, in our DFT code", "nearest_atoms_of_the_replaced_atom_Å": {"Sb": [2.97, 3.0, 3.0]}, "by_charge": {"0": {"nearest_atoms_Å": {"Sb": [2.66, 2.68, 2.69]}, "guest_off_its_site_Å": 0.49, "largest_move_of_a_host_atom_Å": 0.12, "the_cell's_moment_μB": 0, "highest_filled_orbital": {"eV": -0.31, "percent_on_the_guest": 1}, "lowest_empty_orbital": {"eV": 0.57, "percent_on_the_guest": 2}}}}, "DD-RSH-CAM": {"moments_and_shares": "Hirshfeld's and Voronoi's, in our DFT code", "nearest_atoms_of_the_replaced_atom_Å": {"Sb": [2.97, 3.0, 3.01]}, "by_charge": {"0": {"nearest_atoms_Å": {"Sb": [2.66, 2.68, 2.7]}, "guest_off_its_site_Å": 0.5, "largest_move_of_a_host_atom_Å": 0.13, "the_cell's_moment_μB": 0, "highest_filled_orbital": {"eV": -0.32, "percent_on_the_guest": 1}, "lowest_empty_orbital": {"eV": 0.4, "percent_on_the_guest": 2}}}}}, "structure": {"host": {"relaxed_in": "r²SCAN+rVV10", "relaxed_by": "our DFT code", "cell": {"a": 4.286, "c": 30.922}, "sites": [["Sb", "6c", 0, 0, 0.3973], ["Te", "3a", 0, 0, 0], ["Te", "6c", 0, 0, 0.2145]], "starting_structure": "a measured one from the Crystallography Open Database"}, "defect_in_r²SCAN+rVV10": {"supercell_vectors_Å": [[10.716, -3.712, 0.0], [-4.286, 2.475, -10.307], [0.0, 14.849, 0.0]], "the_16_nearest_atoms_from_the_guest_by_charge_Å": {"0": [["Sb", 2.03, -1.19, 1.28], ["Sb", -0.03, 2.36, 1.29], ["Sb", -2.07, -1.21, 1.25], ["Te", 2.14, 1.21, 3.26], ["Te", -2.18, 1.21, 3.25], ["Te", -0.03, -2.52, 3.23], ["Te", 2.08, 1.18, -3.37], ["Te", -2.14, 1.17, -3.38], ["Te", 2.13, 3.6, -0.47], ["Te", -2.12, 3.61, -0.46], ["Te", -0.03, -2.52, -3.45], ["Te", 4.24, -0.06, -0.46], ["Te", -4.27, -0.04, -0.47], ["Te", 2.11, -3.72, -0.46], ["Te", -2.12, -3.73, -0.48], ["Sb", 4.27, 2.44, 1.22]]}}}, "notes": {"on all the methods": ["Charges from +2 to −2 were calculated, in a supercell of 50 atoms whose images lie 11.3 Å apart. There, at one mean-value k-point, away from Γ, VASP relaxed 45 defect structures with PBEsol, and then, with r²SCAN+rVV10, the best at each charge that the defect held. A relaxation stops, often at its first step in the second functional, once it is predicted to gain under 4 meV more in the first or 8 meV in the second (16 after its first step), and that gain is counted. One that runs out of steps may have up to 50 meV left. The size correction (after Kumagai and Oba) uses a static permittivity of 32 to over 200 by axis. Across a direct gap of only 0.29 eV that permittivity may be too large, and so the correction too small. It may also be unconverged. Of the structures in PBEsol, 4 began from random distortions on the reported site, at a charge of 0. Where PBEsol left other forms near the best there, the lowest few were relaxed in r²SCAN+rVV10 too. That stage found no clearly lower state that is counted. Each of two sites of Te had its own search through the charges. The numbers here are for the site Te2, on which the defect costs least in r²SCAN+rVV10, to within 0.1 eV, in mid-gap.", "The levels on the other site are only for information, and are from r²SCAN+rVV10's energies in the first supercell, counted from HSE06's valence-band top. On Te1 it costs 0.02 eV less in mid-gap, and has no level in the gap.", "An electron that might trap itself beside it wasn't sought.", "Only the nearest neighbours are listed, so longer bonds may be left out.", "An element's sites are numbered in the order in which the structure lists them.", "Every value leaves out spin–orbit coupling, which in r²SCAN+rVV10 narrows the host's gap by 0.16 eV (59%).", "The host was relaxed with its symmetry kept. On a coarser k-mesh that both codes took, VASP's gap with the supercell's PAW files differs from our DFT code's in HSE06 by −0.080 eV (−18.4%), and in DD-RSH-CAM by −0.078 eV (−27.9%). The conduction-band bottom is set by our DFT code's gap, so depths below it from VASP's cells would change by as much against VASP's own.", "DD-RSH-CAM's share of exact exchange comes from the electronic permittivity in r²SCAN, and wasn't made self-consistent. Fitted to the screening in the random-phase approximation on r²SCAN's bands, its inverse range is 1.18 Å⁻¹.", "Spin–orbit coupling closes the host's gap in r²SCAN, or nearly does, and may invert its bands, so that gap's change may understate how far the edges move.", "The search can still miss a lower structure. In 91 settled defects of a random sample, twelve further random starting structures at each charge that they held lowered the least energy at some Fermi level by over 0.1 eV in 11, in r²SCAN's first supercell. The median of those falls was 0.4 eV (17% of the gap), and the largest 1.9 eV. Counting unstable charges too, 27 of 424 states fell by over 0.1 eV. This record's values include no such further random structures.", "To scale any error here, 0.1 eV is 23% of this crystal's gap in HSE06. The tests and other runs of ours that the methods' notes cite mostly used earlier builds of the programs."], "on r²SCAN+rVV10": ["Aligned by the mean electrostatic potential, HSE06's valence-band top lies 0.16 eV below r²SCAN+rVV10's, and its conduction-band bottom 0.02 eV above r²SCAN+rVV10's, whose gap is 0.26 eV with the supercell's settings. Unless it is said below, a deep level stays put while those edges move, so its depth changes by that edge's shift.", "With r²SCAN+rVV10, VASP also relaxed the states that are stable or nearly so in a larger supercell, of 95 atoms whose images lie 14.9 Å apart, and corrected them likewise. That changed their energies by 0.00 eV at 0. In that cell they and the perfect crystal were last relaxed with four k-points in place of one, which by itself changed their energies by up to 0.05 eV. The results include those changes, while the structures are the first cell's. Any other charge takes the change of the nearest one that was repeated. Counting from the valence-band top, the first cell alone gave no level in the gap.", "The defect is neutral at every Fermi level, with no level in the gap.", "At a charge of 0, it has 3 Sb at 2.67 to 2.71 Å, where Te had 3 Sb at 3.00 Å, and lies 0.5 Å off the site.", "With the Fermi level at the valence-band top, the formation energy is 1.79 eV at a charge of +2. By these runs that charge is never stable, and in a larger cell the defect may not keep it.", "The chemical potentials rest on energies at 0 K in r²SCAN+rVV10, by our DFT code, of the elements, the host and any competing phases, each relaxed within its symmetry and searched for lower magnetic states in small cells. Those phases were picked from lists of known and predicted crystals by earlier calculations and learned potentials' estimates, so one may have been missed. Unmeasured cells that seem to be only the host with a little of the guest weren't counted.", "The formation energy depends only on the difference between the two chemical potentials, and other pairs may give the same."], "on HSE06": ["Our DFT code then relaxed the perfect cell and two of the defect's structures in HSE06, on the same lattice but without dispersion forces. The perfect cell's atoms moved by up to 0.03 Å, which gained 0.04 eV, and the defect's structures were given the same moves beforehand. The valence-band top and the gap of 0.47 eV are HSE06's by our DFT code for the crystal's own cell, whose atoms were relaxed likewise, but on a k-mesh and with its symmetry kept. That widened the gap by 0.04 eV.", "At each structure's end our DFT code searched for a lower electronic state, with the net spin free. The atoms were held in that search, so it can miss a state that is lower only once they have moved. For the states that count it found none more than 0.03 eV lower.", "With r²SCAN+rVV10, VASP also relaxed the states that are stable or nearly so in a larger supercell, of 95 atoms whose images lie 14.9 Å apart, and corrected them likewise. That changed their energies by 0.00 eV at 0. In that cell they and the perfect crystal were last relaxed with four k-points in place of one, which by itself changed their energies by up to 0.05 eV. HSE06 wasn't run in that cell, and its energies at those charges are given the same changes. Any other charge takes the change of the nearest one that was repeated.", "The defect is neutral at every Fermi level, with no level found in the gap. No positive state was found to be stable in the gap. No negative state was found to be stable in the gap.", "Counting from the valence-band top, the study from r²SCAN+rVV10's energies, in HSE06's gap of 0.43 eV on r²SCAN's structure, has no level in the gap.", "At a charge of 0, it has 3 Sb at 2.66 to 2.69 Å, where Te had 3 Sb at 2.99 Å, and lies 0.5 Å off the site.", "The defect's own relaxation in HSE06 gained 0.05 eV at +2 and 0.01 eV at 0."], "on DD-RSH-CAM": ["Our DFT code then relaxed the perfect cell and two of the defect's structures in DD-RSH-CAM, on the same lattice but without dispersion forces. The perfect cell's atoms moved by up to 0.01 Å, which gained 0.00 eV, and the defect's structures were given the same moves beforehand. The valence-band top and the gap of 0.28 eV are DD-RSH-CAM's by our DFT code for the crystal's own cell, whose atoms were relaxed likewise, but on a k-mesh and with its symmetry kept. That hardly changed the gap. DD-RSH-CAM's share of exact exchange falls from 100% at short range to 3% at long range, which is the inverse of the crystal's electronic permittivity, and is half way between at 0.4 Å.", "At each structure's end our DFT code searched for a lower electronic state, with the net spin free. The atoms were held in that search, so it can miss a state that is lower only once they have moved. For the states that count it found none more than 0.03 eV lower.", "With r²SCAN+rVV10, VASP also relaxed the states that are stable or nearly so in a larger supercell, of 95 atoms whose images lie 14.9 Å apart, and corrected them likewise. That changed their energies by 0.00 eV at 0. In that cell they and the perfect crystal were last relaxed with four k-points in place of one, which by itself changed their energies by up to 0.05 eV. DD-RSH-CAM wasn't run in that cell, and its energies at those charges are given the same changes. Any other charge takes the change of the nearest one that was repeated.", "The defect is neutral at every Fermi level, with no level found in the gap. No positive state was found to be stable in the gap. No negative state was found to be stable in the gap.", "Counting from the valence-band top, the study from r²SCAN+rVV10's energies, in HSE06's gap of 0.4 eV, has no level in the gap.", "At a charge of 0, it has 3 Sb at 2.66 to 2.70 Å, where Te had 3 Sb at 2.99 Å, and lies 0.5 Å off the site.", "The defect's own relaxation in DD-RSH-CAM gained 0.02 eV at +2 and 0.01 eV at 0."]}, "run_times": ["HSE06 single point, with a search for lower states, in our DFT code (50 atoms): 193 s on 8 vCPUs (AMD EPYC).", "HSE06 relaxation, with a search for lower states, in our DFT code, 3 runs (50 atoms): 161 to 1,060 s each on 8 vCPUs (AMD EPYC, Intel Xeon).", "HSE06 band edges of the host in our DFT code (5 atoms): 8 s on 16 vCPUs (AMD EPYC).", "HSE06 relaxation of the host's own cell in our DFT code (5 atoms): 22 s on 8 vCPUs (Intel Xeon).", "HSE06 band edges of the host in our DFT code (5 atoms): 18 s on 8 vCPUs (Intel Xeon).", "DD-RSH-CAM single point, with a search for lower states, in our DFT code (50 atoms): 222 s on 8 vCPUs (AMD EPYC).", "DD-RSH-CAM relaxation, with a search for lower states, in our DFT code, 3 runs (50 atoms): 157 to 1,087 s each on 8 vCPUs (AMD EPYC, Intel Xeon).", "DD-RSH-CAM band edges of the host in our DFT code (5 atoms): 7 s on 16 vCPUs (AMD EPYC).", "DD-RSH-CAM relaxation of the host's own cell in our DFT code (5 atoms): 43 s on 8 vCPUs (Intel Xeon).", "DD-RSH-CAM band edges of the host in our DFT code (5 atoms): 16 s on 8 vCPUs (AMD EPYC).", "HSE06 single point of a reference in our DFT code, 2 runs (3 to 32 atoms): 22 to 44 s each on 8 vCPUs (AMD EPYC).", "r²SCAN+rVV10 single point, with a search for lower states, in our DFT code, 2 runs (50 atoms): 80 to 90 s each on 8 vCPUs (Intel Xeon).", "r²SCAN+rVV10 single point of a reference in our DFT code, 2 runs (3 to 32 atoms): 5 s each on 8 vCPUs (AMD EPYC)."]}